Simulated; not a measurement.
{"formula": "PtPb3Bi", "space_group": "P4_2/mnm", "property": "Bader charges", "method": {"name": "r²SCAN+rVV10, with Bader's analysis of the density", "program": "our DFT code", "known_error": "In our tests on over 100 crystals, our DFT code's and VASP's mean charges of an element differed by 0.01 e in the median, and by about 0.3 e at most, in perchlorates, where our DFT code's match a calculation with all the electrons."}, "notes": ["Sites are numbered by element in the order of the structure's list, and are given only where an element's atoms differ by 0.05 e or more.", "A Bader charge is not an oxidation state: in a salt it's usually smaller, and in an alloy it also counts how the atoms share the space.", "Our own script averages the atoms' charges, and gives any maximum of the density on a bond between two like atoms of a non-metal or metalloid to those atoms.", "Electrons between the atoms, as in an electride, count as an atom's unless the density has a maximum there.", "The values leave out spin–orbit coupling."], "values": {"mean_charges_e": {"Pt": -0.9, "Pb": 0.25, "Bi": 0.15}, "charges_of_unlike_sites_e": {"Pb1": 0.39, "Pb2": 0.18}, "mean_basin_volumes_Å3": {"Pt": 22.3, "Pb": 28.0, "Bi": 28.9}}, "structure": {"cell": {"a": 11.44, "c": 4.132}, "sites": [["Pt", "4f", 0.0867, 0.0867, 0], ["Pb", "4f", 0.3971, 0.3971, 0], ["Pb", "8i", 0.0034, 0.3302, 0], ["Bi", "4g", 0.2949, 0.7051, 0]], "relaxed_in": "r²SCAN+rVV10", "starting_structure": "a calculated one from the Materials Project"}, "ground_state": {"method": "r²SCAN+rVV10", "program": "our DFT code", "energy_above_hull_meV_per_atom": 4, "magnetic_order": "none"}, "run_times": {"this_property": ["Our DFT code, r²SCAN+rVV10 single point with Bader charges (20 atoms, 162 k-points): 27 s on 16 vCPUs (AMD EPYC)."]}}